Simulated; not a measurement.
{"formula": "Cs4KF5", "space_group": "I4/m", "property": "relaxed structure and formation energy", "method": {"name": "r²SCAN", "program": "dft", "known_error": "On oxides and halides in our tests, it missed measured formation enthalpies by 0.07 eV per atom and volumes by 1% on average. Its competing phases and elements may have used any of our builds. Put on one zero, their energies agreed within 0.13 meV per atom in nine of ten, but about one magnetic run in fifty ended in another state."}, "notes": ["A learned potential took the relaxation's first steps, and DFT finished it. No distortion of lower symmetry was looked for, except any that an order of spins or orbitals brings, so the crystal may be unstable against one.", "The hull is built from a list of measured and predicted phases of these elements, in the same method. Most of those were relaxed by a learned potential and then loosely by DFT, which in a few left the potential's cell as it was.", "A label such as F1 counts that element's sites, in the structure's order.", "The formation energy is relative to bcc Cs, bcc K and F₂ molecules.", "Our list of phases has no other structure of this formula, so none was compared.", "The gap of a halide in r²SCAN is typically 25 to 35% too narrow, by our tests."], "structure": {"cell": {"a": 9.293, "c": 5.904}, "sites": [["Cs", "8h", 0.2015, 0.4024, 0], ["K", "2a", 0, 0, 0], ["F", "2b", 0, 0, 0.5], ["F", "8h", 0.0926, 0.7237, 0]], "relaxed_in": "r²SCAN", "before_relaxation": {"source": "a calculated one from the Alexandria database", "space_group": "I4/m", "cell": {"a": 9.45, "c": 5.976}, "sites": [["Cs", "8h", 0.2026, 0.4006, 0], ["K", "2a", 0, 0, 0], ["F", "2b", 0, 0, 0.5], ["F", "8h", 0.0922, 0.7208, 0]]}}, "values": {"formation_energy_eV_per_atom": -2.854, "energy_above_hull_meV_per_atom": 17, "cohesive_energy_eV_per_atom": 3.65, "band_gap_eV": 6.19, "gap_is_direct": false, "least_direct_gap_eV": 6.28, "density_g_per_cm3": 4.34, "volume_Å3_per_atom": 25.5, "magnetic_order": "none", "dimensions_of_bonding": 3, "is_polar": false, "nearest_neighbours_Å": {"K–F": 2.71, "Cs–F": 2.92}, "neighbours": {"Cs": "6 F at 2.92 to 3.15 Å [CsF₆ octahedron, angles 80 to 95°]", "K": "6 F (4 at 2.71 and 2 at 2.95 Å) [KF₆ octahedron]", "F1": "4 Cs at 2.92 Å and 2 K at 2.95 Å", "F2": "1 K at 2.71 Å and 5 Cs (3 at 2.96, 1 at 2.97 and 1 at 3.15 Å)"}, "lowest_mixture_of_other_formulas": [{"formula": "CsF", "space_group": "Fm-3m", "share_of_atoms": 0.8, "formation_energy_eV_per_atom": -2.856, "structure_is_from": "the Materials Project"}, {"formula": "KF", "space_group": "Fm-3m", "share_of_atoms": 0.2, "formation_energy_eV_per_atom": -2.929, "structure_is_from": "the Materials Project"}], "energy_above_that_mixture_meV_per_atom": 17}, "notes_on_the_results": {"notes": ["The relaxed crystal is itself among the listed phases, one from Alexandria.", "No moments survive from a start with parallel spins.", "The band gap is indirect, from the zone-boundary point k = (1, 0, 0) to Γ. The least direct gap lies at Γ. Here k is in the reciprocal axes of the conventional cell."]}, "run_times": {"relaxation_and_ground_state": ["The learned potential PET-MAD, first guess at the structure, which DFT may not use (10 atoms): 13 s on 4 vCPUs (AMD EPYC).", "r²SCAN single point, 2 runs (10 atoms): 7 s (32 k-points, spin-polarised) and 9 s (160 k-points) on 4 vCPUs.", "r²SCAN relaxation (10 atoms, 32 k-points, 4 steps): 8 s on 4 vCPUs (Intel Xeon).", "r²SCAN single point with band energies, 2 runs (10 atoms, 32 k-points): 9 s (bands at 6 k-points) and 10 s (bands at 42 k-points) on 4 vCPUs (Intel Xeon).", "Together these used 3.7 vCPU-minutes."]}}